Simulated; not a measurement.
{"fragment": "Rh(C2H4)", "formula": "RhC2H4", "covered_by": "Al(CH3)*, 4 in the cell, or 4.0 a nm²", "face": "RhAl(110)", "about": "Part of a network of reactions for the thermal atomic layer deposition of RhAl on itself. The slab was cut from the crystal at rev-vdW-DF2's lattice (a = 2.990 Å), and is 6.4 Å thick, with its lowest 50% of atoms held and Al and Rh outermost. In rev-vdW-DF2 it had the lowest surface energy of 8 endings of 5 low-index faces that aren't polar, each in its smallest cell, at chemical potentials midway between those of the film's equilibria with its two neighbouring solids. In rev-vdW-DF2's tests of this slab with Cl, CO and an adatom, a finer k-mesh than the energies' moved an energy of adsorption by up to 0.04 eV (2.3%), a wider cell (where the site was the same) by 0.009 eV (0.5%), and more held layers by 0.06 eV (3.7%), where the percentages are of those energies' mean size.", "method": "Plane-wave PAW DFT in our DFT code. rev-vdW-DF2 made the structures and vibrations, from starts that learned potentials proposed, and r²SCAN+rVV10, optB88-vdW and RPBE are single points on those structures. optB88-vdW is close kin to rev-vdW-DF2, so their agreement shows little. RPBE has no dispersion, so it binds large fragments too weakly, to the slab and to each other. A star marks what is adsorbed. Energies are electronic, with no zero-point energy unless they say so. PET-MAD ran with D3 dispersion. The slab is Al32Rh32, with its lowest 32 atoms held, in a cell of 1.01 nm² by 25 Å, with a dipole correction. Its k-mesh is 2×2 shifted for structures and 3×3 for energies, which are extrapolated from a Gaussian smearing of 0.2 eV. Each energy had a search for lower electronic states. rev-vdW-DF2's also tested for a magnet, and the other methods have spin only where it found one. In a bond or a structure the slab's atoms are marked (s) and the layer's (l), and z is from the slab's highest atom under the layer alone. Atoms count as bonded within 1.22 times the sum of their covalent radii plus 0.1 Å, and hollows of different stacking aren't told apart. Wavenumbers are with the slab held still, so by the reduced mass the stretch of a bond to one of its atoms is too low, by up to about half where that atom is much the lighter. The layer is held still too, so the stretch of a heavy atom's bond to one of its light atoms can be several times too low. The layer's copies are spectators, and whatever the equation names is added to them. Every structure has that same count, which stay whole on the slab but are arranged anew, and its energy is taken against the layer alone, as its own search arranged it, which needn't be the lowest way. What is added can squeeze the spectators into the rest of a small cell, which can cost more than on a wide face at this coverage. Only a metal atom that is added, bare or in a complex, may bond to spectators, and not if one of its ligands is their like. Any other bond to one counts as another species, and so as another step. Whether such a layer would form, or last at a process's temperature, isn't tested here.", "the_layer_alone_in_rev-vdW-DF2": {"copies_by_their_bonds": {"Al to 2 Al and 2 Rh": 4}}, "known_errors": ["Against 9 binding energies of H, O and small molecules on Ru, Rh and Ir, derived from measurements, the mean absolute error was 0.33 eV (29% of the mean size) in rev-vdW-DF2, 0.49 (43%) in r²SCAN+rVV10, 0.33 (29%) in optB88-vdW and 0.29 (25%) in RPBE. In rev-vdW-DF2, all of them were too strong. RPBE's error is mostly that of NH₃ and two alkanes, which it binds too weakly or not at all. In rev-vdW-DF2, 7 differences between them of over 0.2 eV (0.61 on average) were 25% off, and 100% had the right sign. So rev-vdW-DF2 missed our pass mark (0.2 eV and 25%, with differences under 50% off and 85% right in sign). Trends between faces are barely tested. No measured case had a halogen, a precursor or a large ligand, or was on Mo or a compound.", "In all 26 whole reactions that were checked against tabulated enthalpies (of metal halides, carbonyls and RuO₄), all four methods put the way from the gaseous precursor to the film too far uphill, by a mean 1.6 to 1.9 eV a molecule (47% to 57% of the mean size). Their spread doesn't show this error, and how it's shared among the steps is unknown.", "That check is of clean faces. Among spectators only two values were checked, water's binding among O on Ru and CO's barrier to burning among O on Rh (with 0.44 of a layer, against the measured 0.5), and the mean absolute error was 0.18 eV (20% of the mean size) in rev-vdW-DF2, 0.33 (37%) in r²SCAN+rVV10, 0.18 (21%) in optB88-vdW and 0.27 (30%) in RPBE. These are too few for a pass.", "A lower arrangement may exist. A fragment that is no step's reactant has seldom had such a start.", "Of 161 random states and tops on covered faces, a search twice as long from another seed found one lower by over 0.1 eV for 29 (18%), by 1.12 eV at most, and only a higher one for 25. It found one for 1 of the 2 that had none.", "In 14 random cases with no spin in the narrower cells, VASP's r²SCAN+rVV10 gave the saddles' heights over their two ends within 0.008 eV of this program's on average (1.0% of their mean size), and 0.04 eV at worst."], "search": "The learned potential PET-MAD relaxed 72 starts, and then 32 changes to the lowest. Some were set aside, as it bonded to a spectator (5 starts); a spectator broke up (1 start). Another learned potential relaxed the lowest again. DFT relaxed 3 of the proposed structures.", "reaction": "Rh(solid) + 2 CH4(g) → Rh(C2H4)* + 2 H2(g)", "its_energy_eV": {"covered": {"rev-vdW-DF2": 0.67, "r²SCAN+rVV10": 0.76, "optB88-vdW": 0.64, "RPBE": 1.59, "range": "0.95 eV, 104% of their mean size (0.12 eV without RPBE)", "signs": "agree"}, "clean": {"rev-vdW-DF2": 2.0, "r²SCAN+rVV10": 2.11, "optB88-vdW": 1.89, "RPBE": 2.33}}, "rise_from_the_clean_face_eV": {"rev-vdW-DF2": -1.33, "r²SCAN+rVV10": -1.35, "optB88-vdW": -1.25, "RPBE": -0.74, "range": "0.61 eV, 52% of their mean size (0.10 eV without RPBE)", "signs": "agree"}, "in_rev-vdW-DF2": {"bonded": "Rh to 2 Al and 2 Rh; Rh to a spectator's Al (×4)", "bonded_on_the_clean_face": "Rh to 2 Al and 2 Rh", "bonds_to_the_slab_Å": {"Rh1–Al(s)": [2.54, 2.54], "Rh1–Rh(s)": [2.95, 2.95]}, "own_bonds_Å": {"Rh1–C2": 2.2, "C2–H3": 1.1, "C2–H4": 1.09, "Rh1–C5": 2.2, "C2–C5": 1.41, "C5–H6": 1.09, "C5–H7": 1.09}, "bader_charge_e": -1.96, "bader_charges_e": {"Rh1": -1.77, "C2": -0.15, "H3": 0.02, "H4": 0.04, "C5": -0.15, "H6": 0.02, "H7": 0.04}, "work_function_eV": {"the_layer_alone": 4.25, "with_it": 4.38}, "wavenumbers_cm-1": "117 142 148 162 198 207 362 440 681 850 877 946 968 1190 1207 1405 1469 3013 3016 3123 3137", "to_the_nearest_spectators_Å": ["Rh1–Al(l) 2.61", "Rh1–Al(l) 2.61", "Rh1–Al(l) 2.62", "Rh1–Al(l) 2.62"], "structure_Å": "Rh1 0.00 0.00 1.88; C2 0.27 -0.65 3.96; H3 -0.38 -1.49 4.21; H4 1.31 -0.80 4.27; C5 -0.28 0.65 3.96; H6 0.38 1.49 4.21; H7 -1.31 0.80 4.26; Al(s) 0.87 1.26 -0.16; Al(s) -0.87 -1.26 -0.16; Rh(s) 1.79 -1.22 -0.12; Rh(s) -1.79 1.23 -0.12; Al(l) 0.91 -2.44 1.90; Al(l) -0.90 2.45 1.89; Al(l) -2.60 -0.29 1.86; Al(l) 2.61 0.30 1.86"}, "run_times": ["a search for a fragment's layers with the learned potential PET-MAD (124 atoms): 4,062 s on 16 vCPUs (AMD EPYC).", "anneals by molecular dynamics, and relaxations with a learned potential, and not DFT (84 atoms): 36 s on one shared H100.", "relaxations with a learned potential, and not DFT, 2 runs (84 to 91 atoms): 1 s each on one shared H100.", "rev-vdW-DF2 relaxation of a slab in our DFT code, 7 runs (84 to 91 atoms): 95 to 188 s each on 16 vCPUs (AMD EPYC, Intel Xeon).", "rev-vdW-DF2 single point on a slab in our DFT code, with a search for lower electronic states, 3 runs (84 to 91 atoms): 19 to 257 s each on 16 vCPUs (AMD EPYC).", "a search for a fragment's poses with the learned potential PET-MAD (71 atoms): 347 s on 16 vCPUs (AMD EPYC).", "a search for a fragment's poses among spectators with the learned potential PET-MAD (91 atoms): 406 s on 16 vCPUs (Intel Xeon).", "r²SCAN+rVV10 single point on a slab in our DFT code, with a search for lower electronic states, 2 runs (84 to 91 atoms): 134 to 151 s each on 16 vCPUs (AMD EPYC).", "optB88-vdW single point on a slab in our DFT code, with a search for lower electronic states, 2 runs (84 to 91 atoms): 39 to 134 s each on 16 vCPUs (AMD EPYC, Intel Xeon).", "RPBE single point on a slab in our DFT code, with a search for lower electronic states, 2 runs (84 to 91 atoms): 28 to 30 s each on 16 vCPUs (AMD EPYC).", "rev-vdW-DF2 force constants of an adsorbate by finite differences in our DFT code, 2 runs (91 atoms): 223 to 343 s each on 16 vCPUs (AMD EPYC)."]}